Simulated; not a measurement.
{"film": "amorphous Ga–Zn oxide (Ga:Zn = 1:1)", "defect": "an added H₂ molecule", "series": "H₂ molecules in amorphous Ga–Zn oxide (Ga:Zn = 1:1), from site to site", "method": "Plane-wave PAW DFT in our DFT code, at the one k-point (¼, ¼, ¼) and at the film's own fixed lattice. r²SCAN found the structures, with the middle of a smooth cutoff at 330 eV in the searches and then at 540 eV. HSE06, DD-PBE0 and HISS are single points at those structures, at 510 eV. DD-PBE0 has 1/ε∞ = 0.306 of exact exchange, by the film's calculated ε∞, and HISS is a double range-separated hybrid. An even number of electrons was relaxed without spin, and then tested for a lower magnetic state in r²SCAN, but in the hybrids only at saddles with a narrow gap. \"HSE06, relaxed\" is no single point, but has each structure converged again in HSE06. At each charge DFT relaxed starting structures about the site, and for a full shell that stayed there a learned potential proposed more. The lowest form at the site was taken, which needn't be the lowest in the cell. Where hops were searched, it then settled, step by step, into any lower minimum that it reaches with its electrons kept, either over less than 0.2 eV or, if that minimum is no hop away, by a way no higher than its lowest hop. Values are for the settled form unless they say otherwise. Only intact H₂ was searched, and a split pair may lie lower. Its turning is treated as a harmonic vibration, which is crude in a wide void. A formation energy has the Fermi level at the conduction edge, counts O from ½O₂ and H from ½H₂ at rest, and has Kumagai and Oba's correction for a charge's images. A level (q/q′) is the Fermi level at which those charges tie. Levels are counted from the same method's conduction edge in the perfect cell, with its atoms at rest, so a negative one is in the gap and a positive one in the band. That edge is at Γ, from a 2×2×2 mesh. Electrons that spread over more than a quarter of the atoms are the band's, and give no value. Atoms' shares and charges, lengths and harmonic wavenumbers are r²SCAN's. A free energy adds the ideal gas and three modes for each atom that comes or goes, and no other change in the film's vibrations or edges. To see whether the glass itself had relaxed, each full shell's form was undone, with any missing O put back in the best of up to 25 holes. A form one hop away wasn't, and may include such a gain. It's the end of one of the lowest few hops, and others may end lower. In, Ga and Zn count as bonded to O within 2.65, 2.35 and 2.5 Å, and to H within 2.45, 2.2 and 2.25. A bond to O is broken or made if it passes that by 0.15 Å on both sides. Coordinates are in Å from the O, the vacant site, the H or the middle of two H.", "film's_making": "The film is modelled by 8 cubic, periodic and stoichiometric cells of 162 atoms, with no surface and no hydrogen of their own. A learned potential cooled each from a melt, at 10 K/ps from 1,900 to 700 K, at no pressure. r²SCAN relaxed the cells to zero pressure, though a cube keeps a shear stress of about 1 GPa, and aged them: it put a vacancy (neutral, and +2) or a proton at each O, or a hydride beside each metal atom, relaxed, undid that and relaxed again, and kept any form that was over 0.04 eV lower with no O–O or metal–metal bond. A wider search can still find lower ones. A sputtered or ALD film isn't made so, and its structure may differ.", "known_errors": "At 34 sites r²SCAN's search was repeated with twice the effort and another seed. Of their 60 forms, 49 kept their energy within 0.05 eV. Seven came out lower, by up to 0.4 eV (about 30% of r²SCAN's gap), and four higher, by up to 0.75. Forms in five compositions were relaxed again in cells eight times as large, in r²SCAN at the lower cutoff and with no new search. Some bare vacancies then gave their electrons to the band, and fell by 0.4 to 1.5 eV (30% of r²SCAN's gap or more), so the small cell can hold forms that a film wouldn't. They were all three neutral ones whose filled level lay within 0.3 eV of the conduction edge, three of 13 from there to 0.7, and seven of nine at +1 within 0.6, but none of 13 deeper forms. With electrons kept at the defect, 39 levels moved by 0.05 eV (root mean square; 4% of that gap), and 81 formation energies by 0.06, but 20 others, in which more than five atoms move over 0.5 Å, by 0.18 (15%). At the same structures, 16 r²SCAN levels differed in VASP by 0.04 eV, and 40 formation energies by 0.07 (root mean squares; 3 and 5% of the gap). From each method's conduction edge, 29 levels lay on average 0.57 eV higher in r²SCAN than in the RPA with G₀W₀'s edge, and 0.40 higher in HSE06 (19 and 14% of G₀W₀'s gap). DD-PBE0's and HISS's differed from the RPA's by 2 and 5% of it (root mean squares), though their gaps are 17% wider.", "lab_check": "We found no measured energy of H₂ in such a film, so that is unchecked. In crystalline ZnO, r²SCAN's harmonic H–H stretch was 1.4% under the one that measured lines imply.", "cell": {"atoms": "Ga36 Zn36 O90", "side_Å": 12.65, "film's_density_g/cm³": 5.17}, "site": "cell 8, site 145, an O that was chosen beside its cell's widest void", "cell's_gap_eV": {"r²SCAN": 1.34, "HSE06": 2.56, "DD-PBE0": 3.82, "HISS": 3.46, "HSE06, relaxed": 2.6}, "charges": [{"charge": "0", "starting_structures": "33, of which 5 went to another place or bonding", "hydrogen_is": "H₂", "hydrogen": [{"nearest_O_Å": 2.125, "other_H_Å": 0.744, "Bader_charge_e": -0.01}, {"nearest_O_Å": 2.158, "other_H_Å": 0.744, "Bader_charge_e": -0.01}], "from_the_chosen_site_Å": 2.32, "film's_change": {"furthest_move": "O by 0.17 Å"}, "atoms_within_3.5_Å_xyz": "H -0.25 -0.27 -0.03; H 0.25 0.27 0.03; O 0.87 2.25 -0.58; O -1.76 -1.70 -0.46; O -0.31 0.07 2.69; O 0.04 0.20 -2.82; Ga 2.16 -1.92 0.22; O 2.56 -0.50 1.31; Ga 1.55 0.32 2.58; Ga 1.07 1.65 -2.32; O 1.97 -1.81 -1.55; Ga -0.93 -2.96 0.58; O 0.81 -2.85 1.16; Zn -1.58 1.52 2.38; Ga 0.73 -1.52 -2.78; Ga -3.17 -0.83 0.35; Ga -0.55 3.30 -0.01; O -3.07 0.57 1.50", "H's_wavenumbers_cm⁻¹": [4348, 575, 492, 442, 319, 196], "formation_energy_eV": {"r²SCAN": 0.27, "HSE06": 0.37, "DD-PBE0": 0.34, "HISS": 0.29, "HSE06, relaxed": 0.37}, "a_lower_form_one_hop_away": {"hop": "H₂ moves to another place", "barrier_in_r²SCAN_eV": 0.45, "formation_energy_eV": {"r²SCAN": 0.17, "HSE06": 0.25, "DD-PBE0": 0.2, "HISS": 0.15, "HSE06, relaxed": 0.25}}, "to_add_for_a_free_energy_eV": {"for its H, against 0.05 bar of H₂": {"100 °C": 0.59, "250 °C": 0.79, "400 °C": 0.99}}}], "note_on_the_runs": "A run of rough relaxations has up to four, with the time of all and the steps of the longest.", "run_times": ["rough r²SCAN relaxations of a search, in our DFT code, 11 runs (162 to 164 atoms): 56 to 1,875 s each on 4 vCPUs (AMD EPYC, Intel Xeon).", "relaxations with a learned potential, and not DFT (164 atoms): 6 s on one shared H100.", "r²SCAN relaxation and single point, in our DFT code, 2 runs (162 to 164 atoms): 138 to 194 s each on 8 vCPUs (AMD EPYC).", "single points in HSE06, DD-PBE0, HISS, with the search for lower states, in our DFT code, 2 runs (162 to 164 atoms): 40 s each on one H100.", "HSE06 relaxation and single point, in our DFT code, 2 runs (162 to 164 atoms): 25 to 32 s each on one H100.", "r²SCAN force constants by finite differences, in our DFT code (164 atoms): 787 s on 8 vCPUs (Intel Xeon).", "the molecule H₂ in each method, in our DFT code (2 atoms): 50 s on one H200.", "single points in r²SCAN, HSE06, DD-PBE0, HISS, with the search for lower states, in our DFT code (162 atoms): 129 s on one H100.", "single points in HSE06, with the search for lower states, in our DFT code (162 atoms): 43 s on one H100."]}